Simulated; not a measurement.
{"formula": "SrPd5P3", "space_group": "Cmcm", "property": "electric field gradients and quadrupole couplings", "method": {"name": "r²SCAN", "program": "dft", "known_error": "In our tests on 74 crystals, 83 quadrupole couplings of various elements lay typically 10% from the measured ones, and within 25% four times in five, though small ones can be far off."}, "notes": ["The gradients are for atoms at rest. Vzz is the tensor's principal value of largest size. A coupling is the size of eQVzz/h, for the isotope's tabulated quadrupole moment Q (Stone, IAEA, INDC(NDS)-0833, 2021). A site's number counts its element's sites in the structure's order."], "caution": "Some of these results are doubtful; see the notes after them.", "values": {"sites": {"Sr": {"Vzz_1e21_V_per_m2": 2.06, "asymmetry": 0.31, "Vzz_axis": "along a", "isotope": "87Sr", "quadrupole_coupling_size_MHz": 15.2, "highest_NQR_line_MHz": 2.52}, "Pd1": {"Vzz_1e21_V_per_m2": null}, "Pd2": {"Vzz_1e21_V_per_m2": null}, "Pd3": {"Vzz_1e21_V_per_m2": null}, "P1": {"Vzz_1e21_V_per_m2": -0.62, "asymmetry": 0.1}, "P2": {"Vzz_1e21_V_per_m2": 1.93, "asymmetry": 0.06}}}, "structure": {"cell": {"a": 3.837, "b": 12.606, "c": 12.653}, "sites": [["Sr", "4c", 0, 0.1484, 0.25], ["Pd", "4a", 0, 0, 0], ["Pd", "8f", 0, 0.2119, 0.5783], ["Pd", "8f", 0, 0.4411, 0.1454], ["P", "4c", 0, 0.8732, 0.25], ["P", "8f", 0, 0.3879, 0.542]], "relaxed_in": "r²SCAN", "starting_structure": "a calculated one from the Alexandria database"}, "ground_state": {"method": "r²SCAN", "program": "dft", "energy_above_hull_meV_per_atom": 25, "magnetic_order": "none"}, "notes_on_the_results": {"notes": ["In 10²¹ V/m², Vzz comes out as +1.39 (asymmetry 0.50) at Pd1, +2.86 (asymmetry 0.15) at Pd2 and −2.21 (asymmetry 0.77) at Pd3. That isn't given as a value, since it's what is left of large parts that cancel, on which our codes have disagreed.", "At P1 and P2, a coarser mesh of k-points may change the gradient by up to a quarter, or by 0.04 × 10²¹ V/m² where it is small."]}, "run_times": {"this_property": ["r²SCAN single point with electric field gradients, 2 runs (18 atoms): 24 s (324 k-points) and 28 s (640 k-points) on 16 vCPUs (Intel Xeon)."]}}